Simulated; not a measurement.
{"formula": "Zr2MnCoIr2Al2", "space_group": "P-4m2", "property": "optical response and colour of a metal", "method": {"name": "r²SCAN", "program": "dft", "known_error": "In our tests on 21 metals, its reflectance near 633 nm missed the measured one by 4 percentage points in the median, but by 19 to 28 in copper, TiN and AuAl₂, and in an earlier test by 38 in VN."}, "notes": ["The spectrum is that of independent particles, without local fields or spin–orbit coupling. The free electrons' damping isn't calculated, but taken as 0.1 eV. The transitions between bands are smeared by 0.1 eV, and their lifetimes, which would smooth peaks and dips, are left out.", "A reflectance is a flat surface's at normal incidence, and the colour is that of its mirror reflection in daylight. They and ε are means over polarisations. The film is free-standing and has that mean ε, and the sunlight is AM1.5G. The sphere is far smaller than the wavelength, and a value for a range is a mean over photon energy. The dip is the lowest clear local minimum from 390 to 750 nm, and its place is only rough.", "These are the figures of the magnetic order that is given, and can change much with that order. The plasma energy and colour can be far off if the moments are false.", "The lowest plasmon is taken as the first energy at which ε₁ rises through zero with an ε₂ under 2, or under 5 if that zero is sharp. The strongest peak of energy loss can lie far higher. Over 8 eV ε₁ often grazes zero, so the plasmon can be many eV wide, and another zero could have counted. Its energy hasn't been tested against measurement.", "The remaining notes are on the crystal's structure and ground state.", "r²SCAN puts the magnetic metals Cr, Fe and Co too low in energy beside many of their compounds, so one that has been made can seem unstable, most of all where that element is among its competing phases.", "r²SCAN can give a metal moments that are too large, or that the real one lacks, and can choose the wrong order."], "structure": {"cell": {"a": 4.431, "c": 6.362}, "sites": [["Zr", "2g", 0, 0.5, 0.256], ["Mn", "1a", 0, 0, 0], ["Co", "1c", 0.5, 0.5, 0.5], ["Ir", "1b", 0.5, 0.5, 0], ["Ir", "1d", 0, 0, 0.5], ["Al", "2g", 0, 0.5, 0.7403]], "relaxed_in": "r²SCAN", "starting_structure": "a calculated one from the Open Quantum Materials Database"}, "values": {"unscreened_plasma_energy_of_free_electrons_eV": 2.47, "polarisation_of_plasmon_and_onset": "none, as they are those of the mean ε", "lowest_plasmon_eV": 16.27, "interband_onset_eV": null, "reflectance_percent": {"450 nm": 47, "550 nm": 43, "633 nm": 42, "650 nm": 42}, "permittivity_at_633_nm": {"ε1": 12, "ε2": 14}, "dip_in_reflectance": {"wavelength_nm": 660, "reflectance_percent": 42}, "interband_ε2": {"0.5 eV": 27, "0.75 eV": 29, "1 eV": 25, "1.25 eV": 20, "1.5 eV": 16, "2 eV": 14, "3 eV": 18, "5 eV": 13}, "colour_CIELAB": {"L*": 72, "a*": 1, "b*": -3, "C*": 4}, "sunlight_absorbed_by_an_opaque_piece_percent": 53, "daylight_through_a_10_nm_film_percent": 28, "width_of_hyperbolic_range_eV": 0.0, "absorption_of_a_small_sphere_in_water_um2_per_um3": {"400 to 700 nm": 8.4, "700 to 1350 nm": 5.1}, "mean_interband_ε2_from_800_to_2500_nm": 23}, "ground_state": {"method": "r²SCAN", "program": "dft", "energy_above_hull_meV_per_atom": 57, "magnetic_order": "ferrimagnetic"}, "notes_on_the_results": {"notes": ["The mean ε₁ first rises through zero at 0.35 eV, but with an ε₂ of 37 that is too damped to count as a plasmon. The lowest zero that is sharp, or has little loss, is the plasmon at 16.27 eV.", "Up to 8 eV, the mean ε₂ of the transitions between bands has local peaks of 29 at 0.7 eV and 19 at 3.3 eV. It is already over 1 at 0.3 eV, the lowest energy that is looked at, so no onset is given. A clear window, in which it stays under 1 just above the plasmon, is looked for only where the plasmon lies under 5 eV.", "At 633 nm, depending on the polarisation, it reflects 44% across c and 38% along c, a contrast of 6 points.", "The absorption of a small sphere of it in water has no strong, clear peak between 0.5 and 5 eV, but rises to 39 μm² per μm³ by 5 eV. The sphere's plasmon needs ε₁ near −3.5 and a small ε₂.", "From 4.60 eV to 4.84 eV, ε₁ is negative for one polarisation and positive for another, and that is the widest of several such stretches. But to count as hyperbolic it has to be larger in size than ε₂ in both, and no such range is 0.05 eV wide. Within that stretch it comes nearest at 4.78 eV, where ε is 0.31 + 13i across c and −0.29 + 13i along c."]}, "run_times": {"this_property": ["r²SCAN single point with independent-particle optics (8 atoms, 720 k-points, 180-point k-mesh for the optics, 119 bands, k·p interpolation between the k-points, spin-polarised): 1.9 min on 4 vCPUs (AMD EPYC)."]}}